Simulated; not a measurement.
{"formula": "GaP", "space_group": "F-43m", "property": "quasiparticle band gap", "method": {"name": "G₀W₀ from r²SCAN, without phonons or spin–orbit coupling, but for the values that name the coupling", "program": "dft", "known_error": "In our tests on 44 semiconductors without heavy atoms, none an oxide, G₀W₀ from r²SCAN missed the measured band gap by 0.15 eV on average, and was more often too wide."}, "notes": ["For the gap with spin–orbit coupling, each band edge is moved as the coupling moves it in r²SCAN.", "The DFT code gives the quasiparticle levels, and our own scripts extrapolate them in plane waves and k-points and interpolate them onto a denser mesh of k-points.", "Coordinates of k are in the reciprocal axes of the conventional cell."], "structure": {"cell": {"a": 5.451}, "sites": [["Ga", "4a", 0, 0, 0], ["P", "4c", 0.25, 0.25, 0.25]], "relaxed_in": "r²SCAN", "starting_structure": "a measured one from the Crystallography Open Database"}, "values": {"band_gap_eV": 2.42, "gap_type": "indirect", "valence_top_at": "Γ", "conduction_bottom_at": "near k = (0.91, 0, 0)", "least_direct_gap_eV": 2.89, "least_direct_gap_at": "Γ", "numerical_error_eV": 0.06, "quasiparticle_weight_at_valence_top": 0.78, "quasiparticle_weight_at_conduction_bottom": 0.8, "gap_between_the_same_states_in_r²SCAN_eV": 1.86, "gap_between_the_same_states_with_bare_exchange_eV": 7.1, "band_gap_with_spin_orbit_eV": 2.39, "least_direct_gap_with_spin_orbit_eV": 2.87}, "measured": ["The measured band gap is 2.35 eV, an indirect gap, at 1.3 K, taken here to be of the form with space group F-43m (quoted by Meyer, thesis, 2003).", "The measured least direct gap is 2.76 eV, at room temperature, by spectroscopic ellipsometry, on an epitaxial layer (Bushell et al., Scientific Reports, 2019).", "A measured gap includes the effects of vibrations and of spin–orbit coupling, which usually narrow it, and an optical one is lower again by the exciton's binding. Where the gap is indirect, a value that isn't said to be direct or indirect may be the lowest direct gap.", "Measured: band gap 2.26 eV (300 K).", "Measured: band gap 2.27 eV (zincblende, 300 K).", "Measured: band gap 2.35 eV.", "Measured: smallest direct gap 2.88 eV.", "Measured: smallest direct gap 2.78 eV (E0 end point of the alloy series)."], "ground_state": {"method": "r²SCAN", "program": "dft", "energy_above_hull_meV_per_atom": 0, "band_gap_eV": 1.84, "magnetic_order": "none"}, "notes_on_the_results": {"notes": ["On 512 k-points, with the screening and the empty bands cut off at 100 eV, G₀W₀'s gap is an unconverged 2.24 eV. Extrapolating the mesh, from 128 and 512 points, changes that by +0.01 eV. Extrapolating the basis, by runs with harder PAW files and cutoffs of up to 600 eV on a coarser mesh, changes it by +0.16 eV. An edge lies between the mesh's points, where the correction is interpolated. The numerical error is about ±0.06 eV, mostly from the basis."]}, "run_times": {"this_property": ["G₀W₀@r²SCAN quasiparticle energies with their ground state, 7 runs (2 atoms): from 2 s (2×2×2 k-mesh, 101 bands, 100 eV screening cutoff) to 1.8 min (2×2×2 k-mesh, 1,365 bands, 600 eV screening cutoff) on 4 vCPUs (Intel Xeon), summing to 4.1 min.", "r²SCAN single point with band energies, 2 runs (2 atoms, 6×6×6 k-mesh): 1 s (bands at 25 k-points) and 1 s (bands at 2 k-points) on 4 vCPUs (Intel Xeon).", "r²SCAN+SOC single point with band energies (2 atoms, 6×6×6 k-mesh, with a search for the band edges): 7 s on 4 vCPUs (Intel Xeon).", "Together these used 17 vCPU-minutes."]}}